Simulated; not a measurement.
{"formula": "Rb3Mn2Cl7", "space_group": "I4/mmm", "property": "infrared spectrum", "method": {"name": "r²SCAN+U+rVV10 (U = 1.7 eV on Mn), from the harmonic vibrations at Γ and the Born charges, with those charges from Berry phases, and with the electronic permittivity in HSE06", "program": "dft", "known_error": "In our tests of r²SCAN on 200 measured infrared and Raman lines of 41 crystals, half of the frequencies were within 1.6% and nine in ten within 7%, soft ones worst, but no intensity was compared with a measurement; none of those tests was on a magnet."}, "notes": ["By symmetry, the optical modes are 4A1g + B1g + 5Eg, seen in Raman spectra alone; 5A2u + 6Eu, seen in infrared spectra alone; and B2u, seen in neither.", "Only a few kinds of bond are examined in naming a mode's motion, so it may also stretch others.", "The magnetic order has less symmetry than the atoms, and the modes are averaged over its domains, so any splitting that it causes is left out.", "The lines are at their harmonic, transverse frequencies. Stability away from Γ wasn't calculated. Intensities are areas, averaged over directions and for a mole of the formula as it's written. A relative one has the largest as 100, and is null where symmetry forbids the line. Brackets give the direction of the field that is absorbed. Only the main shares of the kinetic energy are given.", "The remaining notes are on the crystal's structure and ground state.", "In our tests on five chlorides and bromides, the gap in r²SCAN with a U was up to 1.5 eV too narrow.", "r²SCAN+U+rVV10 can choose the wrong magnetic order, or give one to a crystal that really has none."], "caution": "Some of these results are doubtful; see the notes after them.", "structure": {"cell": {"a": 5.03, "c": 26.048}, "sites": [["Rb", "2a", 0, 0, 0], ["Rb", "4e", 0, 0, 0.1815], ["Mn", "4e", 0, 0, 0.4015], ["Cl", "2b", 0, 0, 0.5], ["Cl", "4e", 0, 0, 0.3057], ["Cl", "8g", 0, 0.5, 0.0947]], "relaxed_in": "r²SCAN+U+rVV10 (U = 1.7 eV on Mn)", "starting_structure": "a calculated one from the Materials Project"}, "values": {"infrared_active_lines": 11, "strongest_line_cm-1": 255, "its_intensity_km_per_mol": 586, "total_intensity_km_per_mol": 1838, "highest_polar_longitudinal_frequency_cm-1": 294, "lines": [{"frequency_cm-1": 37, "symmetry": "Eg", "relative_intensity": null, "raman_active": true, "kinetic_energy": "Rb 57%, Cl 30%"}, {"frequency_cm-1": 53, "symmetry": "Eu (⊥ c)", "relative_intensity": 0, "raman_active": false, "kinetic_energy": "Rb 98%"}, {"frequency_cm-1": 68, "symmetry": "Eu (⊥ c)", "relative_intensity": 20, "raman_active": false, "kinetic_energy": "Rb 53%, Cl 31%, Mn 16%"}, {"frequency_cm-1": 73, "symmetry": "Eg", "relative_intensity": null, "raman_active": true, "kinetic_energy": "Rb 40%, Cl 36%, Mn 24%"}, {"frequency_cm-1": 75, "symmetry": "A2u (∥ c)", "relative_intensity": 0, "raman_active": false, "kinetic_energy": "Rb 89%"}, {"frequency_cm-1": 82, "symmetry": "A1g", "relative_intensity": null, "raman_active": true, "kinetic_energy": "Rb 80%, Cl 19%"}, {"frequency_cm-1": 94, "symmetry": "Eu (⊥ c)", "relative_intensity": 4, "raman_active": false, "kinetic_energy": "Cl 86%"}, {"frequency_cm-1": 97, "symmetry": "Eg", "relative_intensity": null, "raman_active": true, "kinetic_energy": "Cl 87%"}, {"frequency_cm-1": 97, "symmetry": "A2u (∥ c)", "relative_intensity": 10, "raman_active": false, "kinetic_energy": "Rb 64%, Cl 23%"}, {"frequency_cm-1": 106, "symmetry": "A1g", "relative_intensity": null, "raman_active": true, "kinetic_energy": "Cl 46%, Mn 42%"}, {"frequency_cm-1": 109, "symmetry": "Eu (⊥ c)", "relative_intensity": 0, "raman_active": false, "kinetic_energy": "Cl 97%"}, {"frequency_cm-1": 109, "symmetry": "B2u", "relative_intensity": null, "raman_active": false, "kinetic_energy": "Cl 100%"}, {"frequency_cm-1": 111, "symmetry": "B1g", "relative_intensity": null, "raman_active": true, "kinetic_energy": "Cl 100%"}, {"frequency_cm-1": 120, "symmetry": "Eg", "relative_intensity": null, "raman_active": true, "kinetic_energy": "Cl 64%, Mn 34%"}, {"frequency_cm-1": 121, "symmetry": "Eu (⊥ c)", "relative_intensity": 93, "raman_active": false, "kinetic_energy": "Cl 60%, Mn 38%"}, {"frequency_cm-1": 138, "symmetry": "A2u (∥ c)", "relative_intensity": 29, "raman_active": false, "kinetic_energy": "Cl 57%, Mn 40%"}, {"frequency_cm-1": 163, "symmetry": "A1g", "relative_intensity": null, "raman_active": true, "kinetic_energy": "Cl 73%, Mn 20%"}, {"frequency_cm-1": 221, "symmetry": "A2u (∥ c)", "relative_intensity": 42, "raman_active": false, "kinetic_energy": "Cl 82%, Mn 16%", "motion": "stretches Mn–Cl"}, {"frequency_cm-1": 241, "symmetry": "A2u (∥ c)", "relative_intensity": 15, "raman_active": false, "kinetic_energy": "Cl 91%", "motion": "stretches Mn–Cl"}, {"frequency_cm-1": 249, "symmetry": "A1g", "relative_intensity": null, "raman_active": true, "kinetic_energy": "Cl 62%, Mn 37%", "motion": "stretches Mn–Cl"}, {"frequency_cm-1": 254, "symmetry": "Eg", "relative_intensity": null, "raman_active": true, "kinetic_energy": "Cl 83%, Mn 17%", "motion": "stretches Mn–Cl"}, {"frequency_cm-1": 255, "symmetry": "Eu (⊥ c)", "relative_intensity": 100, "raman_active": false, "kinetic_energy": "Cl 83%, Mn 17%", "motion": "stretches Mn–Cl"}]}, "ground_state": {"method": "r²SCAN+U+rVV10", "program": "dft", "energy_above_hull_meV_per_atom": 0, "magnetic_order": "antiferromagnetic"}, "notes_on_the_results": {"notes": ["Those differ slightly, which adds to the error of any difference between the runs, and can by itself fail a check.", "The field's k-mesh was a little too coarse. So HSE06's response is corrected by half of the change that PBEsol+U shows from that mesh to a converged one, since HSE06's electronic permittivity changed by about that share in our tests. Uncorrected, the mean electronic permittivity is 2.78. In our tests HSE06's electronic permittivity was 5% below the measured one in MnO, and 7 to 25% below PBEsol+U's in four oxides.", "The second strongest line, at 121 cm⁻¹, is 93% as strong as the strongest, so a small error could make them change places.", "The Born charges, as means over directions and each element's atoms, are 1.23 for Rb, 2.47 for Mn and −1.23 for Cl. A line's dipole needn't follow from the mean Born charges, since their principal values run from −2.09 to −0.77 for Cl.", "The remaining notes are on the crystal's structure and ground state.", "Learned potentials relaxed some other structures of this formula and put them higher, and DFT didn't calculate them, so one may still be lower."]}, "run_times": {"this_property": ["r²SCAN+U+rVV10 finite-difference Γ-point phonons with their ground state (24 atoms, 24 k-points, spin-polarised): 6.8 min on 16 vCPUs (AMD EPYC).", "r²SCAN+U+rVV10 single point with Berry-phase polarisation, 17 runs (24 atoms, 4×4×4 k-mesh, spin-polarised): 15 s to 1.9 min each on 16 vCPUs, summing to 15 min.", "HSE06 single point (24 atoms, 6 k-points, spin-polarised): 57 s on 16 vCPUs (Intel Xeon).", "HSE06 DFPT permittivity and Born charges with their ground state (24 atoms, 6 k-points, spin-polarised): 15 min on 32 vCPUs (AMD EPYC).", "PBEsol+U single point (24 atoms, 24 k-points, spin-polarised): 19 s on 4 vCPUs (AMD EPYC).", "PBEsol+U single point (24 atoms, 64 k-points, spin-polarised): 13 s on 16 vCPUs (Intel Xeon).", "PBEsol+U single point with band energies, 2 runs (24 atoms, 64 k-points, spin-polarised): 27 s (bands at 28 k-points) and 34 s (bands at 40 k-points) on 16 vCPUs (Intel Xeon).", "PBEsol+U DFPT permittivity and Born charges with their ground state (24 atoms, 6 k-points, spin-polarised): 69 s on 16 vCPUs (Intel Xeon).", "PBEsol+U DFPT permittivity and Born charges with their ground state (24 atoms, 24 k-points, further k-points of its own for the field's response, spin-polarised): 23 s on 16 vCPUs (AMD EPYC).", "Together these used 15 vCPU-hours."]}}